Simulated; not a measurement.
{"formula": "SrAg2SnSe2S2", "space_group": "C2", "property": "relaxed structure and formation energy", "method": {"name": "r²SCAN+rVV10", "program": "dft"}, "notes": ["A learned potential took the relaxation's first steps, and DFT finished it. No distortion of lower symmetry was looked for, except any that an order of spins or orbitals brings, so the crystal may be unstable against one.", "The values with spin–orbit coupling rest on a further run, with no atom moved. All the others leave it out.", "The hull is built from a list of measured and predicted phases of these elements, in the same method. Most of those were relaxed by a learned potential and then loosely by DFT, which in a few left the potential's cell as it was.", "In our tests the cohesive energies of 22 transition metals missed by 0.4 eV per atom on average, and a compound carries its elements' errors in proportion.", "A label such as Ag1 counts that element's sites, in the structure's order.", "Our list of phases has no other structure of this formula, so none was compared.", "r²SCAN+rVV10 puts Cu's and Ag's filled d levels too high, so such a compound's gap is typically 0.6 to 1.1 eV too narrow, and can close."], "caution": "Some of these results are doubtful; see the notes after them.", "structure": {"cell": {"a": 9.936, "b": 7.89, "c": 7.034, "beta": 133.7}, "sites": [["Ag", "2a", 0, 0, 0], ["Ag", "2a", 0, 0.3732, 0], ["Sr", "2b", 0, 0.707, 0.5], ["Sn", "2b", 0, 0.2144, 0.5], ["Se", "4c", 0.2065, 0.0315, 0.908], ["S", "4c", 0.1932, 0.3876, 0.4884]], "relaxed_in": "r²SCAN+rVV10", "before_relaxation": {"source": "a calculated one from the Open Quantum Materials Database", "space_group": "C2", "cell": {"a": 10.239, "b": 7.995, "c": 7.074, "beta": 133.21}, "sites": [["Ag", "2a", 0, 0, 0], ["Ag", "2a", 0, 0.3771, 0], ["Sr", "2b", 0, 0.6922, 0.5], ["Sn", "2b", 0, 0.206, 0.5], ["Se", "4c", 0.1983, 0.0162, 0.9011], ["S", "4c", 0.1842, 0.3819, 0.4802]]}}, "values": {"formation_energy_eV_per_atom": -0.834, "energy_above_hull_meV_per_atom": 27, "cohesive_energy_eV_per_atom": 3.75, "band_gap_eV": 0.35, "gap_is_direct": false, "least_direct_gap_eV": 0.85, "density_g_per_cm3": 5.37, "volume_Å3_per_atom": 24.92, "magnetic_order": "none", "formation_energy_with_spin_orbit_eV_per_atom": -0.831, "band_gap_with_spin_orbit_eV": 0.35, "least_direct_gap_with_spin_orbit_eV": 0.85, "dimensions_of_bonding": 3, "is_polar": true, "nearest_neighbours_Å": {"Sn–S": 2.4, "Ag–S": 2.53, "Sn–Se": 2.53, "Ag–Se": 2.55, "Sr–S": 3.2}, "neighbours": {"Ag1": "2 Se at 2.55 Å, 2 S at 2.81 Å and 1 Ag at 2.94 Å [AgSe₂S₂, with angles of 90, 93, 143 and 169°]", "Ag2": "2 S at 2.53 Å (175° apart), 2 Se at 2.81 Å and 1 Ag at 2.94 Å [AgS₂Se₂, with angles of 89, 127 and 175°]", "Sr": "4 S (2 at 3.20 and 2 at 3.31 Å) and 4 Se (2 at 3.30 and 2 at 3.31 Å) [SrS₄Se₄ triangular dodecahedron]", "Sn": "2 S at 2.40 Å and 2 Se at 2.53 Å [SnS₂Se₂ tetrahedron]", "Se": "1 Sn at 2.53 Å, 2 Ag at 2.55 and 2.81 Å and 2 Sr at 3.30 and 3.31 Å", "S": "1 Sn at 2.40 Å, 2 Ag at 2.53 and 2.81 Å and 2 Sr at 3.20 and 3.31 Å"}, "shortest_distances_of_other_pairs_Å": {"Ag–Sn": 3.73, "Ag–Sr": 3.82, "Sr–Sn": 3.89}, "lowest_mixture_of_other_formulas": [{"formula": "Ag8SnSe6", "space_group": "Pmn2_1", "share_of_atoms": 0.438, "formation_energy_eV_per_atom": -0.191, "structure_is_from": "the Materials Project"}, {"formula": "SrSnS3", "space_group": "Pnma", "share_of_atoms": 0.354, "formation_energy_eV_per_atom": -1.339, "structure_is_from": "the Materials Project"}, {"formula": "SrS", "space_group": "Fm-3m", "share_of_atoms": 0.075, "formation_energy_eV_per_atom": -2.489, "structure_is_from": "the Materials Project"}, {"formula": "AgSnSe2", "space_group": "R-3m", "share_of_atoms": 0.067, "formation_energy_eV_per_atom": -0.357, "structure_is_from": "the Materials Project"}, {"formula": "Sr2SnSe5", "space_group": "P2_12_12", "share_of_atoms": 0.067, "formation_energy_eV_per_atom": -1.394, "structure_is_from": "the Materials Project"}], "energy_above_that_mixture_meV_per_atom": 27}, "notes_on_the_results": {"notes": ["With a gap as narrow as this crystal's, r²SCAN+rVV10 can put the wrong valley lowest, as it does in Ge.", "Through its 2 Se and 2 S, each Ag shares edges with 4 Sr, and corners with 4 Ag (Ag–Se/S–Ag 142 to 153°) and 4 Sn. Through its 4 Se and 4 S, Sr shares edges with 8 Ag and 2 Sn, and corners with 8 Sr and 4 Sn. Through its 2 Se and 2 S, Sn shares edges with 2 Sr, and corners with 8 Ag and 4 Sr.", "The formation energy is relative to fcc Ag, fcc Sr (ferromagnetic in r²SCAN+rVV10, unlike the real metal; the moments lower that metal by about 8 meV per Sr atom), grey Sn, trigonal Se and orthorhombic S₈.", "No moments survive from a start with parallel spins.", "The band gap is indirect, from the zone-boundary point k = (0, 1, 0) to Γ. The least direct gap lies at the zone-boundary point k = (0, 1, 0). Here k is in the reciprocal axes of the conventional cell."], "on_the_method": {"known_error": "On compounds with a large volume per atom in our tests, it missed measured formation enthalpies by 0.06 eV per atom and volumes by 1.7% on average. Its competing phases and elements may have used any of our builds. Put on one zero, their energies agreed within 0.13 meV per atom in nine of ten, but about one magnetic run in fifty ended in another state."}}, "run_times": {"relaxation_and_ground_state": ["The learned potential PET-MAD, first guess at the structure, which DFT may not use (8 atoms): 14 s on 4 vCPUs (Intel Xeon).", "r²SCAN+rVV10 single point, 4 runs (8 atoms): from 10 s (4×4×4 k-mesh) to 28 s (6×6×6 k-mesh) on 4 vCPUs (AMD EPYC), summing to 75 s.", "r²SCAN+rVV10 relaxation (8 atoms, 100 k-points, 7 steps): 15 s on 16 vCPUs (AMD EPYC).", "r²SCAN+rVV10 single point with band energies (8 atoms, 5×5×5 k-mesh, bands at 168 k-points): 18 s on 16 vCPUs (AMD EPYC).", "r²SCAN+rVV10 single point with band energies (8 atoms, 5×5×5 k-mesh, bands at 10 k-points): 22 s on 4 vCPUs (AMD EPYC).", "r²SCAN+rVV10+SOC single point with band energies (8 atoms, 4×4×4 k-mesh, bands at 11 k-points): 15 s on 16 vCPUs (AMD EPYC).", "Together these used 20 vCPU-minutes."]}}